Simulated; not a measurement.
{"formula": "Ti2Rh5Ga", "space_group": "Pbam", "property": "electric field gradients and quadrupole couplings", "method": {"name": "r²SCAN", "program": "dft", "known_error": "In our tests on 74 crystals, 83 quadrupole couplings of various elements lay typically 10% from the measured ones, and within 25% four times in five, though small ones can be far off."}, "notes": ["The gradients are for atoms at rest. Vzz is the tensor's principal value of largest size. A coupling is the size of eQVzz/h, for the isotope's tabulated quadrupole moment Q (Stone, IAEA, INDC(NDS)-0833, 2021). A site's number counts its element's sites in the structure's order."], "caution": "Some of these results are doubtful; see the notes after them.", "values": {"sites": {"Ti": {"Vzz_1e21_V_per_m2": -0.95, "asymmetry": 0.23, "isotope": "49Ti", "quadrupole_coupling_size_MHz": 5.65, "highest_NQR_line_MHz": 1.2}, "Rh1": {"Vzz_1e21_V_per_m2": -4.92, "asymmetry": 0.57}, "Rh2": {"Vzz_1e21_V_per_m2": -5.75, "asymmetry": 0.41}, "Rh3": {"Vzz_1e21_V_per_m2": -5.54, "asymmetry": 0.25}, "Ga": {"Vzz_1e21_V_per_m2": 3.57, "asymmetry": 0.52, "Vzz_axis": "at 82° to its shortest bond (to Rh)", "isotope": "69Ga", "quadrupole_coupling_size_MHz": 14.8, "highest_NQR_line_MHz": 7.71}}}, "structure": {"cell": {"a": 5.352, "b": 10.573, "c": 3.946}, "sites": [["Ti", "4g", 0.1857, 0.1384, 0], ["Rh", "2b", 0, 0, 0.5], ["Rh", "4g", 0.197, 0.3876, 0], ["Rh", "4h", 0.0636, 0.7468, 0.5], ["Ga", "2d", 0, 0.5, 0.5]], "relaxed_in": "r²SCAN", "starting_structure": "a calculated one from the Alexandria database"}, "ground_state": {"method": "r²SCAN", "program": "dft", "energy_above_hull_meV_per_atom": 0, "magnetic_order": "none"}, "notes_on_the_results": {"notes": ["By Löwdin's projections, Ga's p orbital along the axis of Vzz holds 0.84 electrons, and the two across it 0.87 each on average. These counts move charge from anions to cations, so they compare only between sites with like neighbours, and to about 0.03 electron. In our tests an imbalance of under 0.2 electron followed the gradient poorly.", "At Ti, Rh1, Rh2 and Rh3, a coarser mesh of k-points may change the gradient by up to a quarter, or by 0.04 × 10²¹ V/m² where it is small."]}, "run_times": {"this_property": ["r²SCAN single point with electric field gradients, 2 runs (16 atoms): 21 s (420 k-points) and 42 s (864 k-points) on 16 vCPUs.", "r²SCAN single point (16 atoms, 420 k-points): 39 s on 16 vCPUs (Intel Xeon).", "Together these used 27 vCPU-minutes."]}}